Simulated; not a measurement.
{"material": "amorphous SiO₂/largely crystalline HfO₂ with an oxide layer of 50% Ba and 50% La, at 3.6×10¹⁴ cations/cm²", "family": "thinner and thicker dipole layers between amorphous silica and largely crystalline hafnia", "design": {"dopant": "La", "codopant": "Ba", "share": 50, "cations": 4}, "added_cations_1e14_per_cm2": {"Ba": 1.81, "La": 1.81}, "method": "Learned potentials made this structure. NEP89 quenched the two films, and PET-MAD relaxed them, and then, with every mass set to 25 u, melted the middle of the stack at 5000 K, held it at 3200 K for 4.5 ps, cooled it to 1400 K in 9 ps and then to 100 K, and relaxed it. r²SCAN at 500 eV (PAW, Γ point, dipole correction) then relaxed it for up to 12 steps, towards 0.12 eV/Å. Atoms tagged 0 stayed where the potentials put them, and those tagged 2 moved as one body. The undoped stacks' and crystalline oxides' values were calculated beforehand in the DFT code, with the same PAW files. A threshold shift is the vacuum step of a blank, which is the same stack with a layer of HfO₂, less this stack's. The blank's layer has as many cations as this one. What HSE06 adds to the blank is taken from a blank with eight. No cell was tested for whether bonds still join the silica to the hafnia.", "check_against_measurements": "At this dose the method failed its check. With La, Al and Y, mean shifts from the blank were 0.165 V off, where predicting no shift gives 0.166, though the three came out in the measured order. From the stack with no layer, which wasn't the check's zero, they were 0.05 V off. The measured values were interpolated or scaled from other doses, and the other elements and quantities are unchecked at this one. No measured shift was compared for Ba. Measured with La alone, in other stacks: −55 mV for each 10¹⁴/cm² (Suarez-Segovia et al., IEEE Electron Device Letters), and −0.35 V from a cap of unknown dose (Sato et al., VLSI Symposium 2008).", "limits": "There is no silicon channel, gate metal or fixed charge, and the layer was put at the interface by hand. The potentials have no explicit long-range electrostatics. PET-MAD's energies favour large dipoles more than r²SCAN's do, so it probably exaggerates differences between layers. The slab's free faces can set its gap. The melt's height is fixed by an assumed volume for each oxide, which the added thickness mostly repeats.", "note": "This is one small glass. Its step scatters from glass to glass by 0.6 to 1.2 V, depending on the layer, so only the mean of many is a prediction. A state's shares are as the DFT code divides it among the atoms, and another division would give other shares.", "zero_of_the_shifts": "The blank only adds HfO₂ to HfO₂, which should shift nothing, yet its vacuum step lies 0.21 ± 0.05 V from that of the stack with no layer, for an unknown cause. So the zero of these shifts is unsure by about that much, and those from the blank were mostly more negative than the measured ones.", "threshold_shift_of_all_cells_V": {"mean": -0.642, "standard_error": 0.069, "cells": 128, "mean_from_the_stack_with_no_layer": -0.429}, "r2SCAN": {"vacuum_step_hafnia_less_silica_eV": -0.555, "slab_gap_eV": 4.0, "highest_filled_state_shares": {"O": 0.95, "Si": 0.0, "Hf": 0.03, "La": 0.01, "Ba": 0.0}, "lowest_empty_state_shares": {"O": 0.14, "Si": 0.0, "Hf": 0.07, "La": 0.78, "Ba": 0.0}, "threshold_shift_V": -0.668, "largest_force_left_eV_per_angstrom": 0.082, "dopants": {"Ba": {"effective_coordination_number": 4.92, "oxygen_bond_angstrom": 2.63, "share_of_its_oxygens_on_Si": 0.67, "share_of_its_oxygens_on_Hf": 0.5}, "La": {"effective_coordination_number": 5.22, "oxygen_bond_angstrom": 2.482, "share_of_its_oxygens_on_Si": 0.17, "share_of_its_oxygens_on_Hf": 0.92}}, "Si_O_Si_bridges": 45, "oxygens_on_one_Si": 6, "O_O_bonds": 0}, "structure_from_the_learned_potentials": {"cell_angstrom": [10.5, 10.5, 28.0], "elements": "O O Si O Si O Si O O O O Si O Si O O Si O O O O O O Si O O O O Si O O O Si Si Si O O Si O O Si O Si O O Si Si O O Si O Si Si O Si Si O O O O O O O O O O O Si O O Si Si Hf O O Hf O Hf Hf O O O O O O Hf O Hf O O O O O Hf Hf O Hf Hf O O Hf Hf O O Hf Hf Hf O O Hf O Hf O O O O O O Hf Hf O O O Hf O Hf O O O O O O O O O O O O Hf O O O Hf Hf O La La O O Ba O Ba O", "tags": "111000110001001010101111110011110111101001001100010100001011100110110101222222112212222211212222122111211211212111222212121211211121111121121121111111111", "positions_angstrom": [[7.495, 2.871, 10.407], [3.421, 5.376, 9.845], [0.654, 7.254, 11.333], [10.055, 2.446, 8.917], [4.059, 4.326, 5.967], [10.076, 6.903, 7.759], [3.176, 6.0, 11.287], [6.284, 0.679, 10.781], [9.13, 8.247, 5.88], [6.52, 6.773, 7.722], [8.006, 0.011, 5.812], [4.181, 8.652, 10.352], [5.602, 4.932, 5.901], [1.937, 6.441, 5.659], [1.018, 7.516, 9.744], [5.473, 0.71, 6.55], [6.101, 5.584, 11.933], [7.048, 4.171, 7.954], [6.83, 7.042, 12.052], [9.766, 10.467, 7.665], [8.828, 0.531, 10.168], [5.434, 7.969, 9.672], [1.344, 0.79, 9.682], [2.867, 0.557, 9.251], [4.954, 3.317, 9.305], [0.772, 8.397, 12.413], [3.003, 5.303, 5.121], [2.064, 6.485, 7.284], [7.721, 1.354, 10.995], [6.859, 4.647, 12.999], [2.122, 3.25, 9.297], [4.609, 7.691, 14.455], [3.913, 1.186, 6.394], [8.18, 7.736, 11.472], [6.498, 3.824, 9.464], [4.513, 9.63, 11.606], [1.588, 5.885, 11.722], [9.46, 9.825, 6.175], [6.44, 5.156, 10.396], [7.665, 1.368, 8.007], [1.809, 9.397, 5.916], [7.99, 7.978, 9.868], [6.841, 5.403, 6.898], [6.835, 9.361, 7.926], [8.405, 9.062, 12.406], [0.875, 2.369, 9.909], [6.793, 7.977, 8.781], [0.389, 10.054, 5.391], [3.007, 0.001, 5.684], [4.819, 0.707, 11.416], [3.948, 2.685, 5.675], [3.493, 4.026, 8.972], [1.074, 7.456, 8.12], [0.328, 6.162, 5.354], [9.141, 1.09, 8.681], [9.542, 6.713, 6.232], [4.424, 0.411, 15.277], [3.537, 4.511, 7.448], [3.364, 9.512, 9.261], [4.662, 1.382, 12.86], [9.533, 6.766, 11.522], [3.166, 1.264, 7.839], [1.465, 8.93, 7.479], [0.512, 2.743, 11.386], [3.293, 7.604, 11.164], [2.218, 7.992, 5.154], [8.153, 1.184, 12.572], [5.474, 0.961, 14.222], [8.254, 5.712, 6.119], [3.731, 1.296, 10.422], [6.946, 0.243, 7.056], [7.998, 10.268, 13.44], [9.848, 8.825, 22.442], [2.845, 2.328, 20.873], [8.094, 4.732, 22.868], [8.097, 0.918, 21.353], [9.843, 2.33, 20.87], [4.596, 0.918, 21.356], [3.628, 6.213, 15.45], [8.108, 0.936, 19.129], [2.845, 7.575, 20.856], [1.096, 9.97, 22.874], [3.373, 9.222, 17.764], [8.1, 9.974, 22.874], [9.847, 5.048, 21.054], [6.347, 8.826, 22.446], [6.345, 10.302, 21.064], [1.098, 6.163, 21.336], [8.865, 8.814, 17.615], [2.865, 1.333, 17.193], [4.593, 9.973, 22.879], [1.068, 6.311, 19.278], [9.852, 7.576, 20.854], [2.847, 3.581, 22.454], [6.346, 3.584, 22.449], [8.094, 2.288, 22.825], [4.64, 0.231, 17.321], [9.845, 3.582, 22.452], [9.848, 10.302, 21.058], [2.84, 6.063, 17.256], [6.496, 2.456, 18.788], [6.306, 8.058, 15.395], [4.598, 2.286, 22.83], [8.287, 3.463, 18.538], [6.168, 5.825, 18.33], [1.097, 0.917, 21.352], [9.87, 2.117, 18.783], [0.302, 3.571, 17.781], [1.096, 7.527, 22.812], [9.16, 4.581, 16.972], [1.097, 4.726, 22.87], [1.403, 10.375, 17.439], [8.657, 10.186, 14.913], [7.952, 7.249, 14.837], [6.346, 5.049, 21.048], [8.099, 7.533, 22.807], [6.342, 2.328, 20.869], [2.848, 5.046, 21.056], [2.724, 7.42, 18.679], [8.097, 6.166, 21.334], [9.995, 0.854, 17.193], [4.598, 4.73, 22.87], [8.063, 6.297, 19.092], [2.846, 8.824, 22.444], [5.489, 6.842, 16.748], [6.624, 4.086, 14.931], [1.092, 2.283, 22.826], [4.509, 6.51, 19.278], [9.982, 6.377, 16.945], [5.238, 3.992, 18.543], [6.348, 7.579, 20.855], [4.762, 1.223, 19.131], [1.138, 1.212, 19.237], [1.904, 6.731, 14.643], [0.975, 8.729, 18.537], [6.306, 9.476, 16.804], [4.6, 7.532, 22.807], [7.098, 4.843, 16.764], [8.135, 0.005, 17.015], [2.846, 10.3, 21.06], [6.431, 2.161, 14.616], [6.485, 1.414, 17.116], [4.597, 6.165, 21.335], [9.848, 7.435, 18.687], [4.468, 5.561, 12.195], [2.796, 3.169, 18.582], [10.272, 7.832, 14.973], [6.386, 10.112, 13.805], [8.831, 3.964, 15.141], [2.769, 9.276, 13.7], [4.71, 4.584, 15.078], [9.689, 4.192, 12.699], [1.105, 9.561, 15.695]]}, "structure_after_r2SCAN": {"cell_angstrom": [10.5, 10.5, 28.0], "elements": "O O Si O Si O Si O O O O Si O Si O O Si O O O O O O Si O O O O Si O O O Si Si Si O O Si O O Si O Si O O Si Si O O Si O Si Si O Si Si O O O O O O O O O O O Si O O Si Si Hf O O Hf O Hf Hf O O O O O O Hf O Hf O O O O O Hf Hf O Hf Hf O O Hf Hf O O Hf Hf Hf O O Hf O Hf O O O O O O Hf Hf O O O Hf O Hf O O O O O O O O O O O O Hf O O O Hf Hf O La La O O Ba O Ba O", "tags": "111000110001001010101111110011110111101001001100010100001011100110110101222222112212222211212222122111211211212111222212121211211121111121121121111111111", "positions_angstrom": [[7.517, 2.904, 10.389], [3.408, 5.4, 9.842], [0.663, 7.279, 11.334], [10.055, 2.446, 8.917], [4.059, 4.326, 5.967], [10.076, 6.903, 7.759], [3.189, 6.032, 11.288], [6.31, 0.721, 10.775], [9.13, 8.247, 5.88], [6.52, 6.773, 7.722], [8.006, 0.011, 5.812], [4.203, 8.674, 10.355], [5.602, 4.932, 5.901], [1.937, 6.441, 5.659], [1.02, 7.524, 9.74], [5.473, 0.71, 6.55], [6.129, 5.626, 11.92], [7.048, 4.171, 7.954], [6.837, 7.092, 12.039], [9.766, 10.467, 7.665], [8.835, 0.544, 10.168], [5.436, 7.966, 9.666], [1.357, 0.796, 9.686], [2.881, 0.568, 9.26], [4.956, 3.344, 9.324], [0.787, 8.431, 12.4], [3.003, 5.303, 5.121], [2.064, 6.485, 7.284], [7.746, 1.394, 10.994], [6.906, 4.69, 12.971], [2.124, 3.257, 9.286], [4.654, 7.768, 14.439], [3.913, 1.186, 6.394], [8.195, 7.774, 11.466], [6.504, 3.852, 9.47], [4.564, 9.651, 11.597], [1.599, 5.913, 11.722], [9.46, 9.825, 6.175], [6.456, 5.196, 10.38], [7.665, 1.368, 8.007], [1.809, 9.397, 5.916], [8.002, 7.987, 9.854], [6.841, 5.403, 6.898], [6.835, 9.361, 7.926], [8.417, 9.118, 12.367], [0.881, 2.372, 9.903], [6.793, 7.977, 8.781], [0.389, 10.054, 5.391], [3.007, 0.001, 5.684], [4.848, 0.733, 11.412], [3.948, 2.685, 5.675], [3.494, 4.044, 8.982], [1.074, 7.456, 8.12], [0.328, 6.162, 5.354], [9.141, 1.09, 8.681], [9.542, 6.713, 6.232], [4.48, 0.457, 15.263], [3.537, 4.511, 7.448], [3.38, 9.526, 9.262], [4.704, 1.424, 12.848], [9.541, 6.796, 11.524], [3.166, 1.264, 7.839], [1.465, 8.93, 7.479], [0.528, 2.742, 11.38], [3.3, 7.634, 11.155], [2.218, 7.992, 5.154], [8.194, 1.238, 12.562], [5.526, 1.017, 14.211], [8.254, 5.712, 6.119], [3.745, 1.31, 10.425], [6.946, 0.243, 7.056], [8.047, 10.319, 13.421], [9.934, 8.875, 22.418], [2.931, 2.378, 20.85], [8.18, 4.782, 22.845], [8.183, 0.967, 21.33], [9.929, 2.38, 20.847], [4.682, 0.967, 21.333], [3.692, 6.277, 15.43], [8.186, 0.975, 19.097], [2.931, 7.625, 20.833], [1.182, 10.019, 22.85], [3.458, 9.257, 17.738], [8.185, 10.024, 22.851], [9.933, 5.098, 21.031], [6.433, 8.876, 22.422], [6.431, 10.352, 21.041], [1.184, 6.213, 21.313], [8.964, 8.854, 17.57], [2.944, 1.382, 17.174], [4.679, 10.023, 22.856], [1.156, 6.355, 19.256], [9.938, 7.626, 20.831], [2.933, 3.631, 22.431], [6.432, 3.634, 22.426], [8.18, 2.338, 22.802], [4.713, 0.27, 17.304], [9.931, 3.632, 22.429], [9.934, 10.352, 21.035], [2.932, 6.096, 17.246], [6.565, 2.491, 18.766], [6.357, 8.117, 15.369], [4.684, 2.336, 22.807], [8.356, 3.496, 18.512], [6.24, 5.875, 18.312], [1.182, 0.966, 21.329], [9.948, 2.165, 18.755], [0.382, 3.625, 17.761], [1.182, 7.577, 22.789], [9.225, 4.633, 16.964], [1.183, 4.776, 22.847], [1.477, 10.423, 17.425], [8.727, 10.238, 14.881], [7.999, 7.299, 14.808], [6.432, 5.099, 21.025], [8.185, 7.583, 22.784], [6.428, 2.378, 20.846], [2.934, 5.096, 21.033], [2.811, 7.463, 18.664], [8.183, 6.216, 21.311], [10.074, 0.905, 17.17], [4.684, 4.78, 22.847], [8.156, 6.334, 19.06], [2.932, 8.874, 22.421], [5.563, 6.896, 16.726], [6.686, 4.15, 14.915], [1.178, 2.333, 22.804], [4.593, 6.555, 19.254], [10.068, 6.418, 16.927], [5.312, 4.035, 18.514], [6.434, 7.629, 20.832], [4.848, 1.255, 19.112], [1.215, 1.258, 19.21], [1.968, 6.783, 14.621], [1.059, 8.768, 18.502], [6.384, 9.523, 16.786], [4.686, 7.582, 22.784], [7.168, 4.903, 16.743], [8.212, 0.049, 17.013], [2.932, 10.35, 21.037], [6.473, 2.23, 14.592], [6.555, 1.464, 17.087], [4.683, 6.215, 21.312], [9.939, 7.475, 18.668], [4.495, 5.596, 12.178], [2.86, 3.231, 18.548], [10.326, 7.878, 15.009], [6.439, 10.172, 13.793], [8.903, 4.023, 15.127], [2.79, 9.352, 13.669], [4.785, 4.658, 15.037], [9.753, 4.228, 12.718], [1.187, 9.63, 15.675]]}, "run_times": ["melt and quench of 2 cells with the learned potential PET-MAD, 64 runs (153 atoms): 1,863 to 4,908 s each on 4 vCPUs (AMD EPYC, Intel Xeon).", "r²SCAN relaxation, 128 runs (153 atoms): 119 to 816 s each on 16 vCPUs (AMD EPYC, Intel Xeon).", "HSE06 single point, 4 runs (153 atoms): 329 to 444 s each on 16 vCPUs (AMD EPYC)."]}